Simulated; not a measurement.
{"formula": "BiTiTeO6", "space_group": "P-31c", "property": "band gap", "method": {"name": "HSE06, without phonons or spin–orbit coupling", "program": "dft", "known_error": "We have no test on such magnets, and in our tests on 44 magnetic insulators of 3d metals HSE06 missed the measured gap by 0.7 eV on average."}, "notes": ["Spin–orbit coupling, which is left out, may narrow or close this gap.", "In our tests on 266 insulators with bismuth, it took 0.45 eV off the gap in the median, and up to 1.7.", "HSE06's band edges were sought on its k-mesh, at points where the ground state's bands lie at or near their edges, and where its own levels pointed to a narrower gap. So a place that symmetry doesn't fix is usually taken from those bands, and is only rough.", "HSE06 with spin–orbit coupling isn't set up here for magnets.", "Coordinates of k are in the reciprocal axes of the conventional cell.", "The remaining notes are on the crystal's structure and ground state.", "r²SCAN can choose the wrong magnetic order, or give one to a crystal that really has none."], "values": {"band_gap_eV": 0.67, "gap_type": "indirect", "valence_top_at": "near k = (0.2, 0.17, 0.33)", "conduction_bottom_at": "A", "least_direct_gap_eV": 0.97, "least_direct_gap_at": "A", "band_gap_with_spin_orbit_eV": null, "sizes_of_the_largest_moments_within_atomic_spheres_μB": {"Ti": 0.14, "Te": 0.12}}, "structure": {"cell": {"a": 5.302, "c": 9.88}, "sites": [["Bi", "2b", 0, 0, 0], ["Ti", "2c", "1/3", "2/3", 0.25], ["Te", "2d", "2/3", "1/3", 0.25], ["O", "12i", 0.0054, 0.3705, 0.1405]], "relaxed_in": "r²SCAN", "starting_structure": "a calculated one from the Alexandria database"}, "ground_state": {"method": "r²SCAN", "program": "dft", "energy_above_hull_meV_per_atom": 128, "band_gap_eV": 0.09, "band_gap_with_spin_orbit_eV": 0.0, "magnetic_order": "antiferromagnetic"}, "run_times": {"this_property": ["HSE06 single point with band energies, 3 runs (18 atoms, 48 k-points, spin-polarised): from 92 s (bands at 7 k-points) to 1.7 min (bands at 3 k-points) on 16 vCPUs (AMD EPYC), summing to 4.8 min.", "PBEsol+U single point, 2 runs (18 atoms, 12 k-points, spin-polarised): 10 to 11 s each on 4 vCPUs (AMD EPYC).", "PBEsol+U search for the lowest filling of the orbitals (18 atoms, 12 k-points, spin-polarised, light settings): 10 s on 4 vCPUs (AMD EPYC).", "Together these used 79 vCPU-minutes."]}}